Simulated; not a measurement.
{"formula": "SrMgUO5", "space_group": "C2/c", "property": "orbital make-up of the electronic states", "method": {"name": "r²SCAN, with Löwdin's projections of the states", "program": "our DFT code", "known_error": "In our tests on 61 crystals, our DFT code and VASP agreed within 0.05 eV on a centre and 1 point on a share nine times in ten, but another choice of orbitals often changes a share by 10 to 60% of itself, and typically moves a centre by 0.1 eV, or by 0.3 for an early metal's d and 0.7 for a metal's p."}, "notes": ["Our DFT code projects the states on free atoms' orbitals, made orthogonal by Löwdin's method, and our own script averages over energy, so counts and shares are approximate.", "A shell's centre is the mean energy of the middle 80% of its filled states, over all its element's atoms, and its marks are the means around their 10% and 90% points. Its count includes its share of the bonds, so a formally empty shell has one too.", "What a shell has below the lowest energy that is counted, as in the 2s bands of N, O and F, is left out, so its count can be short.", "Energies are from the valence-band top, and states are counted down to −12 eV. A shell may have gaps between its marks, so its centre is a mean and needn't be a level. Weight in a distant band can pull a mark far out, and the centre too.", "In reality the 5f states of U are much changed by spin–orbit coupling and by correlation, which are left out, so their figures are only a rough guide.", "The shares of the highest filled and the lowest empty state are means over any states that are degenerate with them. Those within 0.3 eV can differ, since a flatter band nearby can outweigh that state.", "The rest of the states lies in shells that aren't named, such as most elements' outer s, or in no orbital, as between the atoms. Most metals' empty p shells aren't projected on, so their neighbours' counts and shares take in part of that weight.", "The empty d shell of Sr is projected on for the shares, and not for the counts.", "The d shells of Sr and U are wide enough to take in part of the neighbours' states, so their weight in the filled states can be too high.", "The remaining notes are on the crystal's structure and ground state.", "Where empty 5f levels set the gap, that in r²SCAN can be far narrower than a hybrid functional's, and we haven't tested it against measurement.", "With spin–orbit coupling a gap in r²SCAN is usually too narrow, so it needn't be nearer the real one than the gap without."], "values": {"filled_shells": {"U 6d": {"electrons_per_atom": 1.7, "centre_eV": -3.08, "lower_mark_eV": -3.8, "upper_mark_eV": -2.0}, "U 5f": {"electrons_per_atom": 2.4, "centre_eV": -1.77, "lower_mark_eV": -2.8, "upper_mark_eV": -0.5}, "O 2p": {"electrons_per_atom": 4.8, "centre_eV": -1.9, "lower_mark_eV": -3.4, "upper_mark_eV": -0.5}}, "shares_within_0.3_eV_of_the_valence_band_top_percent": {"O 2p": 81, "U 5f": 10, "Sr 4d": 1, "the rest": 8}, "shares_within_0.3_eV_of_the_conduction_band_bottom_percent": {"U 5f": 99}, "shares_of_the_highest_filled_state_percent": {"O 2p": 79, "U 5f": 12, "the rest": 9}, "shares_of_the_lowest_empty_state_percent": {"U 5f": 99, "Sr 4d": 1}}, "structure": {"cell": {"a": 7.145, "b": 9.673, "c": 7.989, "beta": 115.26}, "sites": [["Sr", "4e", 0, 0.3306, 0.25], ["Mg", "4e", 0, 0.6873, 0.25], ["U", "4a", 0, 0, 0], ["O", "4e", 0, 0.0768, 0.25], ["O", "8f", 0.0989, 0.1984, 0.6019], ["O", "8f", 0.1985, 0.4492, 0.9097]], "relaxed_in": "r²SCAN", "starting_structure": "a calculated one from the Alexandria database"}, "ground_state": {"method": "r²SCAN", "program": "our DFT code", "energy_above_hull_meV_per_atom": 79, "magnetic_order": "none"}, "run_times": {"this_property": ["Our DFT code, r²SCAN single point with density of states, 2 runs (16 atoms, 100 k-points, 968-point k-mesh for the density of states): 37 to 63 s each on 16 vCPUs (Intel Xeon).", "Of these, the runs added for the analysis of the shells (methods run: r²SCAN) used 17 vCPU-minutes.", "Of these, the runs added for the analysis of the band edges (methods run: r²SCAN) used 9.9 vCPU-minutes.", "A calculation may also rest on runs that weren't added for it."]}}